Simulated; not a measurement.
{"formula": "Ba2(BO3)Br", "space_group": "P-3m1", "property": "point defect", "of": {"defect": "interstitial Br"}, "method": {"name": "r²SCAN supercell at one k-point, searched from several starting structures in PBEsol, relaxed in VASP, given its energies by single points in our DFT code, corrected for its size, and set against HSE06's band edges", "program": "VASP 6.6.1 for the supercells' structures, with our DFT code for their energies, our DFT code for the band edges and the permittivity, and pydefect 0.10.1 for the correction", "known_error": "This sort of defect wasn't checked systematically, but donors' levels deeper than 0.1 eV were 0.4 eV from measured ones on average, and anion vacancies' 0.6 eV, and localised holes were up to 0.8 eV too deep; formation energies were 0.5 eV off for Schottky and Frenkel pairs, nearly all in halides, and a like calculation of neutral oxygen vacancies was 0.8 eV off. All those tests but the oxygen vacancies' had VASP's energies for the supercells, and not our DFT code's. The cells weren't relaxed again in our DFT code, which would usually change the energies only slightly. A capture's relaxation and emission peak are more sensitive to that."}, "notes": ["Charges from +1 to −1 were calculated, in a supercell of 56 atoms whose images lie 11.1 Å apart. There, at one mean-value k-point, away from Γ, VASP relaxed twelve defect structures with PBEsol, and then, with r²SCAN, the best at each charge that the defect held. A relaxation stops, often at its first step in the second functional, once it is predicted to gain under 4 meV more in the first or 8 meV in the second, and that gain is counted. One that runs out of steps may have up to 50 meV left. The size correction (after Kumagai and Oba) uses a static permittivity of 7.5 to 9.5 by axis.", "Only its likeliest places were calculated, so a lower one may have been missed. Only the nearest neighbours are listed, so longer bonds may be left out. HSE06 often makes so wide a gap too narrow, by a few tenths of an eV or, in the widest, by over 2 eV, so levels may lie further from one edge or both than is given, and one just inside the true gap may be missed. The edges' error also passes into the formation energies of charged states, and of those with a shallow or localised carrier.", "The remaining notes are on the crystal's structure and ground state.", "The gap in r²SCAN is typically 20 to 30% too narrow, by our tests."], "caution": "Some of these results are doubtful; see the notes after them.", "values": {"host_band_gap_eV": 4.89, "stable_charges": [0, -1], "further_charges_may_be_stable": true, "transition_levels": [{"charges": "0/-1", "above_valence_band_eV": 0.83, "below_conduction_band_eV": 4.05, "kind": "hole localised at the defect"}], "formation_energy_with_fermi_level_at_valence_band_top_eV": {"+1": 1.7, "0": 1.15, "-1": 1.98}, "formation_energy_with_fermi_level_in_mid_gap_eV": -0.47, "growth_for_these_energies": {"favours_the_defect": "most", "chemical_potentials_from_elements_at_0_K_eV": {"Br": -1.08}, "in_equilibrium_with": ["Br₂ gas at 1000 K and 1 bar"]}, "opposite_growth": {"chemical_potentials_from_elements_at_0_K_eV": {"Br": -3.94}, "in_equilibrium_with": ["solid Ba₅(BO₃)₃Br from the Materials Project", "solid BaB₆ from the Materials Project", "solid BaO from the Materials Project"], "adds_to_formation_energy_eV": 2.86}, "unpaired_electrons": {"0": 1, "-1": 0}, "capture_of_a_carrier": {"charge_before": 0, "captures": "electron", "zero_phonon_line_eV": 4.05, "relaxation_energy_eV": 0.93, "mean_phonon_energy_meV": 70, "huang_rhys_factor": null, "classical_barrier_to_nonradiative_capture_eV": 2.61, "emission_peak_if_radiative_eV": 3.12, "emission_width_at_300_K_eV": 0.64}}, "structure": {"cell": {"a": 5.527, "c": 11.089}, "sites": [["Ba", "2d", "1/3", "2/3", 0.0733], ["Ba", "2d", "1/3", "2/3", 0.7019], ["B", "2c", 0, 0, 0.1322], ["O", "6i", 0.1449, 0.8551, 0.8681], ["Br", "2d", "1/3", "2/3", 0.3874]], "relaxed_in": "r²SCAN", "starting_structure": "a calculated one from the Open Quantum Materials Database"}, "ground_state": {"method": "r²SCAN", "program": "our DFT code", "energy_above_hull_meV_per_atom": 0, "magnetic_order": "none"}, "notes_on_the_results": {"notes": ["Aligned by the mean electrostatic potential, HSE06's valence-band top lies 0.78 eV below r²SCAN's, and its conduction-band bottom 0.21 eV above r²SCAN's, whose gap is 3.89 eV with the supercell's settings. Unless it is said below, a deep level stays put while those edges move, so its depth changes by that edge's shift.", "The formation energies and levels are from single points in our DFT code with r²SCAN, at the same k-point, on the structures that VASP relaxed: the perfect cell's and the defect's at charges of +1 and −1, and also as the trapped hole distorts it. The elements' energies are our DFT code's too, as the chemical potentials are. The structures, the spins, the orbitals that decide which states count and the relaxation that follows a capture are VASP's. So are r²SCAN's own gap and band edges above, and the energy by which the perfect crystal traps a carrier, which therefore compares only roughly with the energies here.", "At the level (0/−1) the hole is localised on a pair of O that were 2.41 Å apart. Its energy is taken from the orbital that it empties, in the distorted cell with that orbital filled, since r²SCAN would spread it out, and moves with the valence-band top from r²SCAN to HSE06. It isn't known whether the defect can turn positive, since no starting structure put a second hole into the first one's distortion.", "At a charge of −1, it has 6 Br at 3.59 to 3.63 Å, 6 Ba at 3.75 to 3.78 Å, 2 B at 4.08 Å and 6 O at 4.30 to 4.33 Å. At a charge of 0 the defect has the localised hole. It is shared by two O, which close from 2.41 to 2.27 Å and hold 41% of its orbital each.", "At a charge of +1 it or the atoms near it can rearrange, but the best such structure that was found misses being stable by 0.55 eV where it comes nearest: it has 1 Br at 2.73 Å and 2 Ba at 3.24 to 3.32 Å, and one O atom has moved 1.3 Å towards it.", "From its element at 0 K, whatever else that would form, it costs 1.08 eV less.", "At a charge of 0 the defect can capture an electron from the conduction-band bottom, which frees 4.05 eV. The atoms then move, by 4.0 amu^½ Å in mass-weighted distance, and give 0.93 eV to phonons, so the emission peaks at 3.12 eV. Of that relaxation, 0.29 eV is the correction for the cell's size, mostly for the ions' polarisation beyond it. The motion and its forces are only those within the cell. By the forces that set off that motion, the phonons' mean energy is 70 meV, and so the Huang–Rhys factor is 13. That makes the band 0.60 eV wide at half its height in the cold, and 0.64 eV at 300 K. The two states' parabolas cross 2.6 eV up, which is the classical barrier to capture without light. Any error in HSE06's gap passes into these energies. Stiff modes rule the phonons' mean energy, and far softer ones the atoms' motion, so that Huang–Rhys factor can't be trusted. In our tests in GaN, this method's emission peaks were 0.15 to 0.9 eV too low.", "At a charge of +1 at least one starting structure didn't settle, or rearranged the whole cell, and is left out.", "By this method a hole also traps itself in the perfect crystal, by 0.50 eV, so no more than the rest of its depth binds it to the defect.", "Br₂ and O₂ are taken as no richer than at 1000 K and 1 bar, and all else is at 0 K. With the Fermi level less than 2.91 eV below the conduction-band bottom its energy is below zero, so it would form until it had pushed the Fermi level back."]}, "run_times": {"this_property": ["Our DFT code, r²SCAN single point (14 atoms, 36 k-points): 6 s on 4 vCPUs (Intel Xeon).", "Our DFT code, HSE06 single point with band energies (14 atoms, 36 k-points, bands at 1 k-point): 27 s on 16 vCPUs (Intel Xeon).", "Our DFT code, r²SCAN single point with band energies (14 atoms, 81 k-points, bands at 4 k-points): 6 s on 4 vCPUs (Intel Xeon).", "Our DFT code, r²SCAN DFPT Γ-point phonons, permittivity and Born charges with their ground state (14 atoms, 36 k-points, further k-points of its own for the field's response): 22 s on 16 vCPUs (AMD EPYC).", "pydefect, finite-size charge corrections, 24 runs: 2 to 4 s each on 4 vCPUs, summing to 60 s.", "Our DFT code, r²SCAN single point, 4 runs (1 k-point): from 18 s (56 atoms) to 33 s (57 atoms, charged cell) on 4 vCPUs (Intel Xeon), summing to 1.8 min.", "Our DFT code, r²SCAN single point with band energies (14 atoms, 81 k-points, bands at 14 k-points): 14 s on 4 vCPUs (Intel Xeon).", "Its runs, timed or not, include those on the perfect crystal, and any on an element, but not those behind its hull of competing phases."]}}